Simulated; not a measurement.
{"material": "amorphous Ti₀.₉Al₀.₁O₁.₉₅ on GaN", "family": "amorphous insulators on GaN and silicon carbide", "design": {"channel": "GaN", "host": "Ti", "guest": "Al", "share": 0.1, "nitrogen": 0}, "what": "one cell of amorphous Ti₀.₉Al₀.₁O₁.₉₅", "formula": "Al4Ti32O70", "method": "Quenched from the melt with the learned potential PET-MAD, which also gave the vibrations, and relaxed with its cell in r²SCAN (our DFT code). The gap with vibrations is from one snapshot, so its difference from the gap at rest is noisy. A gap is at Γ. It passes over one filled level for every 20 anions, and up to as many empty ones that are spread over fewer than ten atoms. The number of empty levels that are passed over is 0 in r²SCAN, 0 in HSE06, and in dielectric-dependent PBE0 0 at rest and 2 in the snapshot. So those four gaps may not all end on the same level. With no empty level passed over in each, and the same filled ones, the gaps would be 3.46, 4.67, 5.30 and 4.58 eV. Our DFT code is version 0.2.0, and VASP is version 6.6.1, in our patched build r10. PET-MAD gives forces in two ways, as the gradient of its energy and by a quicker direct prediction, which needn't agree with it. This cell was quenched with the gradient, and the glasses in the method's own check against measurements with the direct forces. The optical permittivity is from r²SCAN in VASP.", "check_against_measurements": {"summary": "Barriers for holes were compared with 18 photoemission values from three groups, mostly of simple oxides on GaN. A change of insulator within one group's values was 0.63 eV off, against 1.03 eV for predicting no change, but among the metal oxides alone it was hardly better than predicting no change. Barriers for electrons failed the same check (1.6 eV off, no better than no change), and oxynitrides, the interface's own dipole and the other properties are unchecked.", "properties": {"barrier for holes": {"bar": "missed, with an error in a change of 0.63 eV, where 0.5 was allowed and predicting no change gives 1.03", "least_change_taken_as_resolved": "0.65 eV"}}, "failed": {"barrier for electrons": "an error in a change of 1.63 eV, against a bar of 0.50 and 1.60 for predicting no change"}}, "known_limit": "Against 12 measured cases on GaN and SiC, ten of this method's conduction edges were within about 0.8 eV, as often high as low. MgO's was about 3 eV too low, and that of an oxide of Al and Ti 1.5 eV too high. So a change in the barrier for electrons between insulators was no better than predicting none.", "caveats": ["By our own rule, a cell is partly crystallised if its cations' strongest Bragg peak is over half a perfect crystal's. Glassy ones have 0.15 to 0.4 of it, and some lie between.", "The hybrid's gaps of these glasses can miss those of real films by about 2 eV either way. Silica's is 9.9 eV against a measured 8.9 (Afanas'ev and Stesmans, 2000), and MgO's barriers on GaN are 2.3 eV for holes and 0.1 for electrons, against a measured 1.2 and 2.8 (Supardan and colleagues, 2019)."], "quench_ps": 14.4, "partly_crystallised": false, "density_g_cm3": 3.116, "optical_permittivity_zz": 4.235, "gap_ev": {"r2scan": 3.457, "hse06": 4.67, "dielectric_dependent_pbe0": 5.304, "dielectric_dependent_pbe0_with_vibrations": 4.914}, "cations": {"Al": {"anions_around": 4.5, "median_bond_angstrom": 1.815}, "Ti": {"anions_around": 5.062, "median_bond_angstrom": 1.888}}, "largest_force_left_ev_angstrom": 0.02, "structure_from_learned_potential": {"lattice_angstrom": [[11.414, 0.0, 0.0], [0.0, 11.414, 0.0], [0.0, 0.0, 11.414]], "sites_fractional": [["O", 0.448, 0.2451, 0.6791], ["Al", 0.5765, 0.9464, 0.3486], ["Ti", 0.5207, 0.1249, 0.566], ["Ti", 0.1244, 0.1996, 0.3459], ["Ti", 0.4935, 0.6612, 0.9549], ["Ti", 0.4733, 0.7365, 0.721], ["O", 0.6274, 0.4049, 0.6877], ["O", 0.6044, 0.5851, 0.203], ["O", 0.3321, 0.0172, 0.8512], ["O", 0.9623, 0.2997, 0.9459], ["O", 0.1083, 0.0968, 0.9771], ["O", 0.4235, 0.4393, 0.8344], ["O", 0.7284, 0.9102, 0.0936], ["Ti", 0.1612, 0.752, 0.1038], ["O", 0.6726, 0.0556, 0.2891], ["Ti", 0.9878, 0.3931, 0.2478], ["Al", 0.4402, 0.1268, 0.0219], ["Ti", 0.6856, 0.5377, 0.6285], ["Al", 0.9724, 0.0915, 0.5993], ["Ti", 0.7612, 0.062, 0.7446], ["O", 0.2848, 0.2008, 0.3312], ["O", 0.5464, 0.9676, 0.5008], ["O", 0.479, 0.1563, 0.1776], ["O", 0.9618, 0.0329, 0.7815], ["O", 0.0119, 0.7178, 0.1584], ["Ti", 0.3196, 0.6681, 0.3619], ["Ti", 0.5972, 0.2103, 0.2675], ["O", 0.9879, 0.5515, 0.5766], ["O", 0.1416, 0.8716, 0.8338], ["Ti", 0.0398, 0.445, 0.9509], ["O", 0.5714, 0.647, 0.6352], ["O", 0.0383, 0.2224, 0.2097], ["O", 0.7971, 0.5734, 0.7393], ["O", 0.1993, 0.2056, 0.7546], ["O", 0.7343, 0.9348, 0.8389], ["Ti", 0.3266, 0.0726, 0.2462], ["O", 0.8009, 0.1792, 0.8559], ["Ti", 0.6776, 0.7317, 0.1698], ["Ti", 0.1019, 0.5023, 0.4813], ["O", 0.3921, 0.3512, 0.1241], ["O", 0.2098, 0.6181, 0.4618], ["O", 0.9422, 0.7635, 0.7288], ["O", 0.9198, 0.0014, 0.2372], ["Ti", 0.0406, 0.0487, 0.1395], ["Ti", 0.7553, 0.2799, 0.9843], ["O", 0.1826, 0.3976, 0.5736], ["O", 0.0217, 0.4582, 0.1135], ["O", 0.1059, 0.9104, 0.0853], ["O", 0.5433, 0.8052, 0.8433], ["Ti", 0.7802, 0.5775, 0.9272], ["O", 0.8253, 0.0524, 0.6017], ["O", 0.0847, 0.3527, 0.3816], ["O", 0.396, 0.2301, 0.9117], ["O", 0.6351, 0.8197, 0.2917], ["O", 0.9001, 0.0823, 0.0408], ["O", 0.6118, 0.5849, 0.897], ["O", 0.7727, 0.6876, 0.0346], ["Ti", 0.35, 0.392, 0.9738], ["O", 0.6135, 0.2943, 0.9248], ["Ti", 0.969, 0.1415, 0.9071], ["Ti", 0.9741, 0.6102, 0.7318], ["O", 0.1979, 0.4021, 0.9593], ["O", 0.3735, 0.6633, 0.8275], ["O", 0.1377, 0.6506, 0.7427], ["Ti", 0.2159, 0.7167, 0.8551], ["O", 0.5506, 0.0318, 0.9748], ["O", 0.3139, 0.0536, 0.0819], ["O", 0.7082, 0.5142, 0.4665], ["O", 0.0021, 0.8142, 0.3886], ["O", 0.5959, 0.3773, 0.2635], ["O", 0.5543, 0.7698, 0.0595], ["Ti", 0.5279, 0.335, 0.7906], ["Ti", 0.4701, 0.4743, 0.1913], ["Ti", 0.0863, 0.9398, 0.432], ["O", 0.4239, 0.7642, 0.4333], ["O", 0.7232, 0.2021, 0.1309], ["O", 0.7782, 0.4362, 0.0021], ["O", 0.0162, 0.5454, 0.3337], ["O", 0.0504, 0.4405, 0.7803], ["O", 0.4228, 0.9737, 0.319], ["O", 0.3734, 0.8339, 0.6518], ["O", 0.6179, 0.108, 0.6906], ["O", 0.8322, 0.3996, 0.2763], ["O", 0.1561, 0.0332, 0.2725], ["Ti", 0.7148, 0.5019, 0.3107], ["Ti", 0.6294, 0.9022, 0.9538], ["Al", 0.0215, 0.8927, 0.7376], ["Ti", 0.3382, 0.1419, 0.7528], ["O", 0.555, 0.1978, 0.4244], ["O", 0.2851, 0.8196, 0.9957], ["O", 0.3858, 0.5321, 0.3078], ["O", 0.7994, 0.6495, 0.2759], ["O", 0.0401, 0.1073, 0.4522], ["O", 0.9464, 0.5772, 0.9032], ["Ti", 0.2239, 0.9629, 0.9566], ["Ti", 0.3845, 0.9024, 0.5093], ["O", 0.9898, 0.2356, 0.6478], ["O", 0.4176, 0.5483, 0.0464], ["Ti", 0.7837, 0.0396, 0.163], ["O", 0.0507, 0.9506, 0.5953], ["Ti", 0.1086, 0.3253, 0.6909], ["Ti", 0.9557, 0.6888, 0.2968], ["O", 0.2335, 0.9003, 0.4528], ["O", 0.249, 0.7286, 0.2319], ["O", 0.1565, 0.6418, 0.9827], ["O", 0.3703, 0.0623, 0.6004]]}, "structure_after_r2scan": {"lattice_angstrom": [[11.635, -0.018, 0.104], [-0.018, 11.304, -0.236], [0.104, -0.236, 11.188]], "sites_fractional": [["O", 0.433, 0.2441, 0.6653], ["Al", 0.5808, 0.9483, 0.3521], ["Ti", 0.5189, 0.1213, 0.5715], ["Ti", 0.1277, 0.1975, 0.3594], ["Ti", 0.4936, 0.6673, 0.9574], ["Ti", 0.4714, 0.7305, 0.7192], ["O", 0.6412, 0.3905, 0.6812], ["O", 0.6039, 0.577, 0.2024], ["O", 0.3215, 0.0111, 0.8439], ["O", 0.0262, 0.2984, 0.8963], ["O", 0.1059, 0.0855, 0.9827], ["O", 0.4467, 0.4339, 0.8183], ["O", 0.725, 0.9334, 0.0787], ["Ti", 0.16, 0.7501, 0.1024], ["O", 0.676, 0.0597, 0.2984], ["Ti", 0.9922, 0.3894, 0.2455], ["Al", 0.4335, 0.1644, 0.0373], ["Ti", 0.6897, 0.5303, 0.63], ["Al", 0.9699, 0.0889, 0.6091], ["Ti", 0.756, 0.0795, 0.7487], ["O", 0.2855, 0.1972, 0.3485], ["O", 0.5503, 0.9615, 0.5082], ["O", 0.4748, 0.1524, 0.2006], ["O", 0.9626, 0.04, 0.7817], ["O", 0.0123, 0.7045, 0.1502], ["Ti", 0.3155, 0.6546, 0.3568], ["Ti", 0.596, 0.2086, 0.2787], ["O", 0.9775, 0.5608, 0.5713], ["O", 0.1393, 0.872, 0.8398], ["Ti", 0.063, 0.4773, 0.9433], ["O", 0.5739, 0.6356, 0.6365], ["O", 0.0501, 0.2164, 0.2166], ["O", 0.797, 0.5732, 0.7437], ["O", 0.1862, 0.1886, 0.7373], ["O", 0.7128, 0.955, 0.8338], ["Ti", 0.3275, 0.0679, 0.2561], ["O", 0.8098, 0.1945, 0.867], ["Ti", 0.6736, 0.7225, 0.1716], ["Ti", 0.0994, 0.4973, 0.4916], ["O", 0.4185, 0.3283, 0.0939], ["O", 0.2129, 0.6064, 0.4642], ["O", 0.9346, 0.7738, 0.7378], ["O", 0.9185, 0.9953, 0.2344], ["Ti", 0.0391, 0.0509, 0.146], ["Ti", 0.7358, 0.2794, 0.9918], ["O", 0.1636, 0.3956, 0.5922], ["O", 0.0255, 0.4372, 0.1001], ["O", 0.1103, 0.9059, 0.0952], ["O", 0.5333, 0.809, 0.8468], ["Ti", 0.7833, 0.5778, 0.929], ["O", 0.8216, 0.0542, 0.6062], ["O", 0.0812, 0.353, 0.3867], ["O", 0.3867, 0.2271, 0.8953], ["O", 0.6472, 0.8233, 0.2941], ["O", 0.9052, 0.116, 0.0575], ["O", 0.6143, 0.593, 0.9033], ["O", 0.7719, 0.695, 0.0409], ["Ti", 0.3636, 0.3984, 0.9496], ["O", 0.6008, 0.2868, 0.9274], ["Ti", 0.9788, 0.1512, 0.9116], ["Ti", 0.9666, 0.6194, 0.7306], ["O", 0.2168, 0.4219, 0.9287], ["O", 0.3737, 0.6563, 0.8238], ["O", 0.1339, 0.6625, 0.7287], ["Ti", 0.2173, 0.7194, 0.8427], ["O", 0.5307, 0.0475, 0.9844], ["O", 0.3114, 0.0704, 0.0876], ["O", 0.7168, 0.5071, 0.4658], ["O", 0.0075, 0.8108, 0.3832], ["O", 0.5962, 0.3754, 0.2666], ["O", 0.5536, 0.7768, 0.0668], ["Ti", 0.5386, 0.3119, 0.7723], ["Ti", 0.477, 0.464, 0.1829], ["Ti", 0.0916, 0.9365, 0.4327], ["O", 0.4215, 0.7509, 0.4231], ["O", 0.7093, 0.2019, 0.1372], ["O", 0.78, 0.433, 0.9994], ["O", 0.0199, 0.5424, 0.3284], ["O", 0.0414, 0.467, 0.7768], ["O", 0.4267, 0.9684, 0.3267], ["O", 0.3721, 0.8216, 0.6485], ["O", 0.6155, 0.1433, 0.7044], ["O", 0.8374, 0.3895, 0.2682], ["O", 0.1579, 0.0301, 0.2813], ["Ti", 0.7211, 0.4948, 0.307], ["Ti", 0.6121, 0.9204, 0.9561], ["Al", 0.0238, 0.8956, 0.7436], ["Ti", 0.3266, 0.1383, 0.7494], ["O", 0.552, 0.1998, 0.4384], ["O", 0.2849, 0.8145, 0.9947], ["O", 0.3798, 0.5141, 0.2947], ["O", 0.7996, 0.6403, 0.2742], ["O", 0.0413, 0.105, 0.4613], ["O", 0.9416, 0.5939, 0.9118], ["Ti", 0.2285, 0.9648, 0.9637], ["Ti", 0.3846, 0.8951, 0.5054], ["O", 0.9748, 0.2418, 0.6493], ["O", 0.4217, 0.5426, 0.0448], ["Ti", 0.7859, 0.0487, 0.1652], ["O", 0.0492, 0.9469, 0.5976], ["Ti", 0.0893, 0.32, 0.7134], ["Ti", 0.9552, 0.6827, 0.2924], ["O", 0.2356, 0.8923, 0.4536], ["O", 0.2442, 0.7191, 0.2297], ["O", 0.1526, 0.6362, 0.9688], ["O", 0.3708, 0.0502, 0.5988]]}, "run_times": ["r²SCAN and HSE06 on the channel's crystal in our DFT code (4 atoms): 11 s on 16 vCPUs (Intel Xeon).", "melt and quench of the insulator on the channel with PET-MAD, 10 runs (289 atoms): 728 to 3,036 s each on 16 vCPUs (AMD EPYC, Intel Xeon).", "r²SCAN relaxation of the stack in our DFT code, 10 runs (379 atoms): 353 to 737 s each on 16 vCPUs (AMD EPYC, Intel Xeon).", "melt, quench and vibrations of the glass with PET-MAD, on its energy's gradient, 6 runs (106 atoms): 1,972 to 2,192 s each on 4 vCPUs (Intel Xeon).", "r²SCAN relaxation of the glass in our DFT code, 6 runs (106 atoms): 150 to 600 s each on 16 vCPUs (AMD EPYC).", "levels of the glass in our DFT code, once with HSE06 and twice with dielectric-dependent PBE0, 6 runs (106 atoms): 259 to 404 s each on 16 vCPUs (AMD EPYC)."]}